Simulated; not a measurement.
{"formula": "La4Sn2C", "space_group": "I4/mmm", "property": "orbital make-up of the electronic states", "method": {"name": "r²SCAN, with Löwdin's projections of the states", "program": "our DFT code", "known_error": "In our tests on 61 crystals, our DFT code and VASP agreed within 0.05 eV on a centre and 1 point on a share nine times in ten, but another choice of orbitals often changes a share by 10 to 60% of itself, and typically moves a centre by 0.1 eV, or by 0.3 for an early metal's d and 0.7 for a metal's p."}, "notes": ["Our DFT code projects the states on free atoms' orbitals, made orthogonal by Löwdin's method, and our own script averages over energy, so counts and shares are approximate.", "A shell's centre is the mean energy of the middle 80% of its filled states, over all its element's atoms, and its marks are the means around their 10% and 90% points. Its count includes its share of the bonds, so a formally empty shell has one too.", "Energies are from the Fermi level, and states are counted down to −12 eV, or −17 for La 5d, Sn 5s, Sn 5p and C 2p. A shell may have gaps between its marks, so its centre is a mean and needn't be a level. Weight in a distant band can pull a mark far out, and the centre too.", "Densities of states are of both spins, and are converged to about 5%, except beside narrow peaks and in dips. Those at the Fermi level are averaged over about 0.1 eV, so beside a steep edge they take in its tail.", "The rest of the states lies in shells that aren't named, such as most elements' outer s, or in no orbital, as between the atoms. Most metals' empty p shells aren't projected on, so their neighbours' counts and shares take in part of that weight.", "The d shell of La is wide enough to take in part of the neighbours' states, so its weight in the filled states and at the Fermi level can be too high.", "The f shell of La is empty in the free atom, so its count is mixed in from other states, and its weight in the filled states and at the Fermi level depends much on the projection.", "These states are calculated without spin–orbit coupling, which would split Sn 5p."], "structure": {"cell": {"a": 5.116, "c": 16.966}, "sites": [["La", "4c", 0, 0.5, 0], ["La", "4e", 0, 0, 0.1643], ["Sn", "4e", 0, 0, 0.361], ["C", "2a", 0, 0, 0]], "relaxed_in": "r²SCAN", "starting_structure": "a calculated one from the Alexandria database"}, "values": {"filled_shells": {"La 5d": {"electrons_per_atom": 1.9, "centre_eV": null, "lower_mark_eV": null, "upper_mark_eV": -0.7}, "La 4f": {"electrons_per_atom": 0.2, "centre_eV": -1.26, "lower_mark_eV": -4.1, "upper_mark_eV": -0.4}, "Sn 5s": {"electrons_per_atom": 1.4, "centre_eV": -6.72, "lower_mark_eV": -7.0, "upper_mark_eV": -6.3}, "Sn 5p": {"electrons_per_atom": 3.2, "centre_eV": -1.34, "lower_mark_eV": -2.4, "upper_mark_eV": -0.6}, "C 2p": {"electrons_per_atom": 3.1, "centre_eV": -1.8, "lower_mark_eV": -2.9, "upper_mark_eV": -0.5}}, "states_at_the_fermi_level_per_eV_per_atom": 0.12, "mean_states_per_eV_per_atom_in_ranges_from_the_fermi_level": {"−1.5 to 0 eV": 0.91, "−0.3 to 0 eV": 0.17, "0 to 0.3 eV": 0.33, "0 to 1.5 eV": 0.98}, "shares_at_the_fermi_level_percent": {"La 5d": 62, "Sn 5p": 17, "La 4f": 10, "C 2p": 8, "the rest": 3}, "states_at_the_fermi_level_per_eV_per_atom_of_its_element": {"La 5d": 0.13, "La 4f": 0.021, "Sn 5s": 0.001, "Sn 5p": 0.073, "C 2p": 0.07}}, "ground_state": {"method": "r²SCAN", "program": "our DFT code", "energy_above_hull_meV_per_atom": 45, "magnetic_order": "none"}, "notes_on_the_results": {"notes": ["Part of La 5d lies far down, among the s bands, which pull its lower mark down to −6.9 eV, and can pull its centre too, which comes out at −2.00 eV, so neither is given as a value.", "Within 1.5 eV of the Fermi level the density of states, per eV and atom and averaged over about 0.1 eV, is highest (3.14) at the upper end of that range. Within 1.5 eV of the Fermi level it is lowest (0.098) at −0.05 eV."]}, "run_times": {"this_property": ["Our DFT code, r²SCAN single point with density of states (7 atoms, 7×7×7 k-mesh, 14×14×14 k-mesh for the density of states): 23 s on 16 vCPUs (Intel Xeon)."]}}